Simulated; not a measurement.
{"formula": "K2ThF6", "space_group": "Immm", "property": "relaxed structure and formation energy", "method": {"name": "r²SCAN", "program": "our DFT code", "known_error": "On oxides and halides in our tests, it missed measured formation enthalpies by 0.07 eV per atom and volumes by 1% on average. Its competing phases and elements may have used any of our builds. Put on one zero, their energies agreed within 0.13 meV per atom in nine of ten, but about one magnetic run in fifty ended in another state."}, "notes": ["A learned potential took the relaxation's first steps, and DFT finished it. No distortion of lower symmetry was looked for, except any that an order of spins or orbitals brings, so the crystal may be unstable against one.", "The values with spin–orbit coupling rest on a further run, with no atom moved. All the others leave it out. In our tests on ThN and ThTe, the coupling raised the formation energy by 0.01 eV per atom in our DFT code, but by 0.06 and 0.03 in VASP.", "The hull is built from a list of measured and predicted phases of these elements, in the same method. Most of those were relaxed by a learned potential and then loosely by DFT, which in a few left the potential's cell as it was.", "In our tests the cohesive energies of Th to Cm missed by up to 1 eV per atom.", "A label such as F1 counts that element's sites, in the structure's order.", "The formation energy is relative to bcc K, fcc Th and F₂ molecules.", "The relaxed crystal is itself among the listed phases, one from the Materials Project.", "Thorium has no stable isotope, so this crystal is radioactive.", "The gap of a halide in r²SCAN is typically 25 to 35% too narrow, by our tests.", "With spin–orbit coupling a gap in r²SCAN is usually too narrow, so it needn't be nearer the real one than the gap without."], "values": {"formation_energy_eV_per_atom": -3.875, "energy_above_hull_meV_per_atom": 19, "cohesive_energy_eV_per_atom": 5.31, "band_gap_eV": 7.45, "gap_is_direct": false, "least_direct_gap_eV": 7.48, "density_g_per_cm3": 4.45, "volume_Å3_per_atom": 17.6, "magnetic_order": "none", "formation_energy_with_spin_orbit_eV_per_atom": -3.876, "band_gap_with_spin_orbit_eV": 7.32, "least_direct_gap_with_spin_orbit_eV": 7.34, "dimensions_of_bonding": 3, "is_polar": false, "nearest_neighbours_Å": {"Th–F": 2.27, "K–F": 2.68}, "neighbours": {"K": "8 F (4 at 2.68, 2 at 2.71 and 2 at 2.78 Å) [distorted KF₈ cube]", "Th": "8 F (4 at 2.27 and 4 at 2.43 Å) [ThF₈ cube]", "F1": "2 Th at 2.43 Å (118° apart) and 2 K at 2.78 Å", "F2": "1 Th at 2.27 Å and 3 K (2 at 2.68 and 1 at 2.71 Å)"}, "lowest_mixture_of_other_formulas": [{"formula": "K7Th6F31", "space_group": "R3", "share_of_atoms": 0.638, "formation_energy_eV_per_atom": -4.071, "structure_is_from": "the Materials Project"}, {"formula": "K5ThF9", "space_group": "Cmc2_1", "share_of_atoms": 0.362, "formation_energy_eV_per_atom": -3.505, "structure_is_from": "the Materials Project"}], "energy_above_that_mixture_meV_per_atom": -9}, "measured": ["Measured on K2ThF6 (hexagonal, P-62m): density 4910 kg/m³.", "Measured on K2ThF6 (hexagonal, P-62m): density 4910 kg/m³, or 4.91 g/cm³."], "structure": {"cell": {"a": 4.157, "b": 6.093, "c": 12.508}, "sites": [["K", "4i", 0, 0, 0.3298], ["Th", "2a", 0, 0, 0], ["F", "4h", 0, 0.2934, 0.5], ["F", "8l", 0, 0.2275, 0.1435]], "relaxed_in": "r²SCAN", "before_relaxation": {"source": "a calculated one from the Alexandria database", "space_group": "Immm", "cell": {"a": 4.198, "b": 6.205, "c": 12.671}, "sites": [["K", "4i", 0, 0, 0.33], ["Th", "2a", 0, 0, 0], ["F", "4h", 0, 0.2967, 0.5], ["F", "8l", 0, 0.2257, 0.1416]]}}, "notes_on_the_results": {"notes": ["Through its 8 F, Th shares edges with 2 Th. That count leaves out K.", "The crystal lies 19 meV per atom above another structure of this formula, one from the Materials Project in space group P-62m. That structure has a formation energy of −3.894 eV per atom and 15.8 Å³ per atom, and is listed with 9 atoms in its primitive cell. On its own mesh of k-points, that structure's gap is 7.2 eV in r²SCAN. The Materials Project or the COD lists a sample in that space group.", "No moments survive from a start with parallel spins.", "The band gap is indirect, from the zone-boundary point k = (0, 0.5, 0.5) to the zone-boundary point k = (0.5, 0, 0.5). The least direct gap lies at the zone-boundary point k = (0.5, 0.5, 0). Here k is in the reciprocal axes of the conventional cell."]}, "run_times": {"relaxation_and_ground_state": ["The learned potential PET-MAD, first guess at the structure, which DFT may not use (9 atoms): 11 s on 4 vCPUs (AMD EPYC).", "Our DFT code, r²SCAN single point, 3 runs (9 atoms): from 6 s (48 k-points) to 18 s (72 k-points, spin-polarised) on 4 vCPUs (Intel Xeon), summing to 40 s.", "Our DFT code, r²SCAN relaxation (9 atoms, 72 k-points, 6 steps): 14 s on 4 vCPUs (Intel Xeon).", "Our DFT code, r²SCAN single point with band energies, 2 runs (9 atoms, 72 k-points): 14 s (bands at 79 k-points) and 15 s (bands at 42 k-points) on 4 vCPUs (Intel Xeon).", "Our DFT code, r²SCAN+SOC single point with band energies (9 atoms, 48 k-points, bands at 9 k-points): 21 s on 4 vCPUs (Intel Xeon).", "Our DFT code, r²SCAN+SOC single point with band energies (9 atoms, 48 k-points, with a search for the band edges over many further k-points): 10 s on 16 vCPUs (Intel Xeon).", "Together these used 10 vCPU-minutes."]}}